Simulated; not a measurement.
{"formula": "Ba3In2Ge3", "space_group": "Cmcm", "property": "optical response and colour of a metal", "method": {"name": "r²SCAN", "program": "dft", "known_error": "In our tests on 21 metals, its reflectance near 633 nm missed the measured one by 4 percentage points in the median, but by 19 to 28 in copper, TiN and AuAl₂, and in an earlier test by 38 in VN."}, "notes": ["The spectrum is that of independent particles, without local fields or spin–orbit coupling. The free electrons' damping isn't calculated, but taken as 0.1 eV. The transitions between bands are smeared by 0.1 eV, and their lifetimes, which would smooth peaks and dips, are left out.", "A reflectance is a flat surface's at normal incidence, and the colour is that of its mirror reflection in daylight. They and ε are means over polarisations. The film is free-standing and has that mean ε, and the sunlight is AM1.5G. The sphere is far smaller than the wavelength, and a value for a range is a mean over photon energy."], "caution": "Some of these results are doubtful; see the notes after them.", "structure": {"cell": {"a": 4.713, "b": 13.156, "c": 16.016}, "sites": [["Ba", "4c", 0, 0.1587, 0.25], ["Ba", "8f", 0, 0.4351, 0.1067], ["In", "8f", 0, 0.2604, 0.5923], ["Ge", "4c", 0, 0.8524, 0.25], ["Ge", "8f", 0, 0.1339, 0.0481]], "relaxed_in": "r²SCAN", "starting_structure": "a calculated one from the Alexandria database"}, "values": {"unscreened_plasma_energy_of_free_electrons_eV": null, "polarisation_of_plasmon_and_onset": "none, as they are those of the mean ε", "lowest_plasmon_eV": null, "interband_onset_eV": null, "reflectance_percent": {"450 nm": 54, "550 nm": 51, "633 nm": 49, "650 nm": 49}, "permittivity_at_633_nm": {"ε1": 12, "ε2": 21}, "interband_ε2": {"0.5 eV": 16, "0.75 eV": 14, "1 eV": 15, "1.25 eV": 15, "1.5 eV": 16, "2 eV": 21, "3 eV": 18, "5 eV": 5.1}, "colour_CIELAB": {"L*": 76, "a*": 0, "b*": -3, "C*": 3}, "sunlight_absorbed_by_an_opaque_piece_percent": 52, "daylight_through_a_10_nm_film_percent": 20, "width_of_hyperbolic_range_eV": 0.0, "absorption_of_a_small_sphere_in_water_um2_per_um3": {"400 to 700 nm": 11, "700 to 1350 nm": 3.5}, "mean_interband_ε2_from_800_to_2500_nm": 15}, "ground_state": {"method": "r²SCAN", "program": "dft", "energy_above_hull_meV_per_atom": 52, "magnetic_order": "none"}, "notes_on_the_results": {"notes": ["In this method it is a semimetal, whose few free carriers depend on how the Fermi level is smeared. Their plasma energy comes out about 1.3 eV (1.5 along a, 1.2 along b and 1.2 along c), which is too rough to count as a value, and the plasmon gets none either.", "Up to 8 eV, the mean ε₂ of the transitions between bands has a local peak of 22 at 2.2 eV. It is already over 1 at 0.3 eV, the lowest energy that is looked at, so no onset is given.", "At 633 nm, by axis, ε is 14 + 22i along a, 11 + 15i along b and 11 + 26i along c. Depending on the polarisation, it reflects 51% along a, 44% along b and 54% along c, a contrast of 10 points.", "The absorption of a small sphere of it in water has no strong, clear peak between 0.5 and 5 eV, but rises to 105 μm² per μm³ by 5 eV. The sphere's plasmon needs ε₁ near −3.5 and a small ε₂.", "From 2.58 eV to 2.94 eV, ε₁ is negative for one polarisation and positive for another. But to count as hyperbolic it has to be larger in size than ε₂ in both, and no such range is 0.05 eV wide. Within that stretch it comes nearest at 2.83 eV, where ε is −3.4 + 19i along a, 4.0 + 21i along b and −1.6 + 20i along c."]}, "run_times": {"this_property": ["r²SCAN single point with independent-particle optics (16 atoms, 180 k-points, 263 bands, k·p interpolation between the k-points): 82 s on 16 vCPUs (AMD EPYC)."]}}